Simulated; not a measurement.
{"material": "amorphous As₃₆In₇Se₅₇", "family": "selector and phase-change alloys", "design": {"base": "Se", "second": "As", "second_percent": 36, "third": "In", "third_percent": 7, "fourth": null, "fourth_percent": 0}, "nominal_atomic_percent": {"As": 36.0, "In": 7.0, "Se": 57.0}, "method": "One cell of this glass, which learned potentials quenched from the melt and DFT then relaxed. One cell's values scatter about the glass's. The melts were cooled under a load, which was chosen to bring six trial glasses near their measured densities. So fast a quench leaves more disorder than a real glass has, and the composition may really crystallise or unmix. VASP then calculated the cells in r²SCAN+rVV10 at one k-point, without spin. A cell counts as relaxed if no force is over 0.15 eV/Å. A learned potential proposes how the ions follow a strain or a field, and directions in which it slides are pinned. That can leave one cell's modulus a fifth too high. The moduli are Voigt's averages, an upper bound. Neighbours are counted within 0.4 Å of the sum of their covalent radii but not across four-membered rings, and their means are over the atoms. The mean bond length averages each kind of bond's median. The formation energy is from the elements' crystals and molecules, whose runs had their own cutoff and k-meshes, with no correction. The electrons' responses are plain r²SCAN's. The spectrum is of independent electrons on a finer mesh, with the empty bands raised by HSE06's shift. Tauc's line is fitted where α is 100,000 to 400,000 per cm. The index is at 1550 nm, from that spectrum alone. The index leaves out the defects' absorption, below the Tauc gap or under 0.25 eV in r²SCAN. A nearly gapless cell's index can be a fifth from the others'.", "check_against_measurements": {"summary": "Against measurements on chalcogenide films and glasses, this method's mean error, and its root-mean-square error in a change, were: density 3% low and 4% (32 cases, and 1 with no value); Young's modulus 14% low and 20% (32 cases); index 7% high and 11% (18 cases); dielectric constant κ 4% high and 24% (8 cases, and 2 with no value); Tauc gap 22% low and 29% (27 cases). Over amorphous materials of all sorts, they were 1% high and 2% for 50 bond lengths, and 1% high and 13% for 53 coordination numbers. Between like materials the Tauc gap did no better than predicting no change. There were too few cases to judge dielectric constant κ. No formation energy or thermal conductivity was compared.", "properties": {"density": {"bar": "met", "least_change_taken_as_resolved": "10%"}, "Young's modulus": {"bar": "missed, with an error in a change of 20%, against a bar of 13% and 44% for predicting no change", "least_change_taken_as_resolved": "22%"}, "refractive index": {"bar": "missed, with an error in a change of 11%, against a bar of 3.5% and 22% for predicting no change", "least_change_taken_as_resolved": "13%"}, "mean bond length": {"bar": "missed, with an error in a change of 2.7% among films, against a bar of 2% and 22% for predicting no change", "least_change_taken_as_resolved": "4%"}, "mean coordination number": {"bar": "missed, with an error in a change of 13% (15% among films), against a bar of 10% and 69% for predicting no change", "least_change_taken_as_resolved": "17%"}}, "failed": {"Tauc gap, between like materials": "an error in a change of 29%, against a bar of 9% and 24% for predicting no change"}}, "atoms_in_the_cell": {"As": 37, "In": 7, "Se": 58}, "density_g_per_cm3": 4.665, "youngs_modulus_gpa": 18.891, "mean_coordination": 2.647, "mean_bond_length_angstrom": 2.489, "formation_energy_ev_per_atom": -0.113, "bulk_modulus_gpa": 14.549, "shear_modulus_gpa": 7.358, "failures": [], "structure_from_the_learned_potential": {"cubic_cell_side_angstrom": 14.188, "positions_angstrom": {"As": [[8.764, 8.3, 9.006], [4.423, 11.139, 10.078], [13.831, 10.993, 3.135], [6.696, 7.806, 3.933], [9.211, 12.11, 7.863], [0.871, 5.789, 10.387], [3.062, 3.949, 12.682], [1.624, 9.19, 0.758], [3.644, 6.246, 11.928], [6.686, 9.971, 10.315], [5.361, 2.398, 6.477], [11.371, 0.229, 6.842], [3.431, 7.229, 2.832], [8.296, 5.3, 5.615], [7.829, 10.124, 13.454], [8.989, 5.063, 8.036], [0.327, 9.295, 5.703], [1.189, 1.4, 5.773], [1.56, 9.355, 9.164], [8.41, 8.897, 6.629], [3.196, 13.03, 13.027], [13.411, 10.385, 11.984], [12.288, 2.153, 0.631], [7.189, 1.074, 9.481], [7.638, 2.492, 3.028], [10.093, 1.472, 10.671], [4.727, 3.396, 1.188], [2.13, 2.862, 7.599], [10.774, 4.777, 12.899], [6.277, 10.247, 4.145], [10.303, 12.001, 3.629], [1.679, 11.407, 7.737], [10.944, 8.193, 11.478], [4.346, 0.499, 3.707], [5.68, 13.365, 12.676], [10.162, 6.861, 4.986], [4.106, 0.709, 7.873]], "In": [[7.823, 5.643, 1.204], [7.373, 12.888, 1.822], [7.613, 2.273, 13.07], [14.011, 14.131, 11.241], [11.674, 4.508, 2.996], [0.911, 0.474, 2.428], [13.077, 2.519, 8.823]], "Se": [[12.056, 6.011, 11.313], [5.958, 11.265, 0.296], [12.846, 4.542, 0.611], [10.843, 2.462, 7.557], [3.73, 4.141, 6.344], [3.155, 13.918, 5.863], [9.896, 13.348, 1.652], [0.861, 3.809, 11.791], [12.389, 9.406, 9.975], [10.304, 10.365, 6.584], [0.892, 7.775, 7.516], [8.459, 10.416, 3.052], [13.248, 13.241, 3.633], [6.034, 4.451, 13.625], [9.121, 3.194, 4.82], [0.281, 1.273, 0.074], [9.321, 6.571, 13.388], [2.709, 4.682, 0.808], [6.538, 10.396, 6.532], [9.387, 0.351, 12.652], [1.505, 7.296, 12.188], [9.047, 13.912, 6.271], [6.123, 13.624, 8.054], [13.585, 11.135, 7.06], [11.22, 13.026, 8.826], [2.429, 10.461, 5.657], [5.969, 4.302, 3.158], [1.235, 6.898, 3.844], [11.62, 10.108, 2.851], [6.012, 0.607, 0.382], [1.692, 2.572, 3.808], [3.086, 13.167, 2.437], [6.282, 7.768, 1.574], [12.319, 12.494, 12.241], [6.48, 8.534, 12.2], [12.215, 5.697, 5.243], [0.04, 0.238, 8.599], [3.958, 9.004, 9.1], [8.28, 11.4, 11.396], [3.223, 10.777, 12.109], [10.015, 6.565, 2.588], [0.395, 11.242, 0.816], [11.903, 9.196, 13.452], [8.943, 3.604, 11.082], [6.578, 3.183, 8.407], [3.158, 9.625, 2.53], [5.574, 1.412, 11.215], [6.32, 13.447, 4.19], [10.599, 6.939, 8.098], [2.416, 0.148, 11.213], [7.205, 6.478, 8.932], [0.054, 7.645, 1.942], [9.008, 3.186, 1.159], [4.539, 7.294, 4.934], [3.195, 5.583, 9.646], [12.365, 2.23, 11.37], [12.081, 1.959, 3.028], [0.255, 4.303, 7.529]]}}, "structure_relaxed_by_dft": {"cubic_cell_side_angstrom": 14.266, "positions_angstrom": {"As": [[9.098, 8.08, 8.603], [4.8, 11.109, 10.265], [13.951, 11.005, 3.107], [6.616, 7.779, 4.013], [9.438, 12.063, 7.988], [0.74, 5.816, 10.337], [3.059, 4.133, 12.666], [1.549, 9.117, 0.769], [3.581, 6.433, 11.769], [6.997, 9.853, 10.475], [5.378, 2.461, 6.554], [11.52, 0.186, 7.054], [3.239, 7.209, 3.134], [8.027, 4.88, 5.694], [7.935, 10.109, 13.69], [8.636, 4.612, 8.112], [0.092, 9.596, 6.077], [1.198, 1.266, 5.754], [1.813, 9.632, 9.292], [9.004, 8.987, 6.271], [3.198, 12.779, 13.141], [13.528, 10.74, 12.041], [12.397, 2.139, 0.485], [7.229, 1.105, 9.573], [7.542, 2.453, 2.825], [10.073, 1.765, 10.697], [4.651, 3.593, 1.011], [2.082, 2.805, 7.571], [10.897, 4.97, 13.028], [6.46, 10.268, 4.123], [10.276, 11.925, 3.468], [1.913, 11.663, 7.798], [10.994, 8.48, 11.671], [4.401, 0.544, 3.715], [5.685, 13.18, 12.926], [10.105, 6.289, 5.335], [4.175, 0.741, 7.974]], "In": [[7.82, 5.772, 1.163], [7.356, 13.212, 1.825], [7.402, 2.321, 12.896], [14.097, 0.18, 11.568], [11.24, 4.377, 2.755], [0.906, 0.355, 2.388], [13.107, 2.702, 8.88]], "Se": [[12.026, 6.27, 11.311], [5.996, 11.361, 0.435], [12.787, 4.612, 0.53], [10.913, 2.476, 7.486], [3.674, 4.107, 6.3], [3.307, 14.01, 5.894], [9.877, 13.062, 1.353], [0.855, 3.857, 11.838], [12.368, 9.697, 10.105], [10.806, 10.484, 6.656], [0.958, 8.023, 7.738], [8.646, 10.095, 3.101], [13.256, 13.239, 3.524], [6.113, 4.6, 13.597], [8.927, 2.856, 4.777], [0.395, 1.38, 0.002], [9.777, 6.865, 13.976], [2.775, 5.052, 0.682], [7.013, 10.352, 6.465], [9.345, 0.576, 12.638], [1.403, 7.382, 12.08], [9.226, 13.834, 6.399], [6.27, 13.811, 7.997], [13.803, 11.521, 7.512], [11.223, 13.214, 9.126], [2.229, 10.624, 5.657], [5.938, 4.295, 3.055], [1.02, 7.234, 4.146], [11.743, 10.063, 2.908], [5.93, 0.665, 0.355], [1.672, 2.461, 3.798], [3.146, 13.197, 2.533], [6.124, 7.736, 1.678], [12.329, 12.764, 12.449], [6.644, 8.504, 12.423], [12.114, 5.15, 5.153], [0.055, 0.442, 8.862], [4.179, 9.164, 8.996], [8.432, 11.383, 11.69], [3.572, 10.554, 12.256], [9.818, 6.711, 2.888], [0.457, 11.275, 0.796], [12.21, 9.373, 13.558], [8.828, 3.83, 11.117], [6.473, 3.317, 8.609], [3.138, 9.547, 2.484], [5.484, 1.36, 11.161], [6.438, 13.606, 4.25], [10.801, 6.612, 7.837], [2.391, 13.932, 11.235], [7.206, 6.58, 8.446], [0.025, 7.582, 2.042], [9.05, 3.346, 1.151], [4.491, 7.448, 5.154], [3.045, 5.697, 9.537], [12.34, 2.533, 11.425], [12.167, 1.913, 2.847], [0.312, 4.392, 7.517]]}}, "run_times": ["melt and quench on a learned NEP in LAMMPS, and an anneal on PET-MAD-S 1.6, 6 runs (98 to 102 atoms): 1,173 to 1,727 s each on 4 vCPUs (AMD EPYC).", "r²SCAN+rVV10 relaxation in VASP, 6 runs (98 to 102 atoms): 370 to 1,596 s each on 16 vCPUs (AMD EPYC, Intel Xeon).", "r²SCAN response to a field in VASP, 4 runs (98 to 102 atoms): 1,852 to 2,318 s each on 16 vCPUs (AMD EPYC).", "r²SCAN+rVV10 force constants in VASP, 4 runs (98 to 102 atoms): 454 to 1,178 s each on 16 vCPUs (AMD EPYC, Intel Xeon).", "r²SCAN+rVV10 elastic constants in VASP, 6 runs (98 to 102 atoms): 472 to 1,207 s each on 16 vCPUs (AMD EPYC, Intel Xeon).", "HSE06 levels in VASP, 4 runs (98 to 102 atoms): 189 to 300 s each on 16 vCPUs (AMD EPYC, Intel Xeon).", "r²SCAN optical spectrum in VASP, 4 runs (98 to 102 atoms): 477 to 666 s each on 16 vCPUs (AMD EPYC)."]}